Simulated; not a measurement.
{"formula": "Hg3S2Cl2", "space_group": "I2_13", "property": "lattice thermal conductivity", "of": {"temperature_K": 300}, "method": {"name": "the phonons' Boltzmann equation with three-phonon, four-phonon and isotope scattering, and wave-like tunnelling between branches, on forces from r²SCAN+rVV10", "program": "The DFT code, phono3py 4.13 and FourPhonon 1.3, with our own scripts for the force constants", "known_error": "In our test of r²SCAN near 300 K on 7 crystals with such strongly damped phonons, it was typically a factor of 1.4 from the measured value, and mostly too low."}, "notes": ["The conductivity is a mean over directions, for the perfect lattice as it is at 0 K, whether or not that survives to this temperature.", "The force constants were fitted to the forces in 86 randomly displaced supercells, with Born charges found by perturbation theory with r²SCAN.", "The strongest bonds set the cubic forces' share, which says little of a loosely held atom.", "The carriers' medians are weighted by the heat that each mode carries, and that of the free path needn't be the product of the other two. These medians follow whichever modes still carry the heat, so more scattering can raise them.", "Branches are counted from the lowest at each wavevector.", "The phonons' mesh has 729 wavevectors, and a listed mode's share of the heat is that of all its equivalent wavevectors together. The modes nearest Γ also stand for the longer waves that the mesh misses, so their shares, and those of the lowest frequencies, depend on the mesh. The four-phonon rates are sampled at random, so the lifetime and share of a mode that is scattered mostly that way can be far off.", "Tunnelling between branches is in the conductivity, and is left out of the shares of the heat and of the medians.", "Wavevectors q are in the reciprocal axes of the conventional cell.", "The values leave out spin–orbit coupling.", "The remaining notes are on the crystal's structure and ground state.", "The gap in r²SCAN+rVV10 is typically 20 to 30% too narrow, by our tests."], "caution": "Some of these results are doubtful; see the notes after them.", "structure": {"cell": {"a": 8.941}, "sites": [["Hg", "12b", 0.3032, 0, 0.25], ["S", "8a", 0.2681, 0.2681, 0.2681], ["Cl", "8a", 0.0131, 0.0131, 0.0131]], "relaxed_in": "r²SCAN+rVV10", "starting_structure": "a measured one from the Crystallography Open Database"}, "values": {"conductivity_W_per_m_K": 0.84, "isotopically_pure_conductivity_W_per_m_K": 0.84, "conductivity_in_100_nm_grains_W_per_m_K": 0.63, "frequency_below_which_heat_is_carried_in_100_nm_grains_cm-1": {"50%": 17, "90%": 51}, "percent_of_heat_by_the_lowest_three_branches_in_100_nm_grains": 79, "lattice_thermal_diffusivity_mm2_per_s": 0.55, "isochoric_heat_capacity_MJ_per_m3_K": 1.53, "heat_carriers": {"median_free_path_nm": 29, "median_speed_km_per_s": 1.1, "median_lifetime_ps": 25, "percent_of_heat_capacity_that_carries_half_the_heat": 0.79}, "frequency_below_which_heat_is_carried_cm-1": {"50%": 14, "90%": 44}, "percent_of_heat_by_frequency_cm-1": {"0 to 10": 16, "10 to 20": 55, "20 to 30": 14, "30 to 40": 4, "40 to 50": 3, "50 to 60": 2, "60 to 70": 1, "over 70": 5}, "percent_of_heat_by_branch": {"1": 35, "2": 32, "3": 18, "4": 1, "5": 2, "6": 1, "7 to 42": 11}, "modes_that_carry_the_most_heat": [{"branch": 3, "at": "q = (1/9, 1/9, 0)", "equivalent_wavevectors": 12, "frequency_cm-1": 14, "speed_km_per_s": 2.3, "lifetime_ps": 38, "percent_of_heat": 9.7}, {"branch": 2, "at": "q = (1/9, 1/9, 0)", "equivalent_wavevectors": 12, "frequency_cm-1": 7, "speed_km_per_s": 1.2, "lifetime_ps": 120, "percent_of_heat": 9.1}, {"branch": 2, "at": "q = (2/9, 1/9, 1/9)", "equivalent_wavevectors": 24, "frequency_cm-1": 11, "speed_km_per_s": 1.2, "lifetime_ps": 57, "percent_of_heat": 5.7}, {"branch": 3, "at": "q = (2/9, 1/9, 1/9)", "equivalent_wavevectors": 24, "frequency_cm-1": 24, "speed_km_per_s": 2.0, "lifetime_ps": 14, "percent_of_heat": 4.1}, {"branch": 1, "at": "q = (2/9, 1/9, 1/9)", "equivalent_wavevectors": 24, "frequency_cm-1": 8, "speed_km_per_s": 0.98, "lifetime_ps": 52, "percent_of_heat": 3.7}, {"branch": 1, "at": "q = (1/3, 1/9, 0)", "equivalent_wavevectors": 12, "frequency_cm-1": 13, "speed_km_per_s": 1.5, "lifetime_ps": 33, "percent_of_heat": 2.5}, {"branch": 1, "at": "q = (1/3, 1/9, 2/9)", "equivalent_wavevectors": 24, "frequency_cm-1": 11, "speed_km_per_s": 1.1, "lifetime_ps": 29, "percent_of_heat": 2.1}, {"branch": 1, "at": "q = (1/3, 0, 1/9)", "equivalent_wavevectors": 12, "frequency_cm-1": 13, "speed_km_per_s": 1.4, "lifetime_ps": 32, "percent_of_heat": 2.1}], "heat_capacity_weighted_anharmonic_linewidth_percent_of_frequency": 4.4, "cubic_forces_at_classical_thermal_displacements_percent_of_harmonic": 21, "four_phonon_percent_of_heat_carrying_phonons_scattering": 24, "tunnelling_percent_of_conductivity": 15}, "ground_state": {"method": "r²SCAN+rVV10", "program": "dft", "energy_above_hull_meV_per_atom": 0, "magnetic_order": "none"}, "notes_on_the_results": {"notes": ["The conductivity would be 29% higher without four-phonon scattering, and 2% lower in the relaxation-time approximation.", "Our own correction for the longest sound waves, which phono3py's mesh samples poorly, gives 11% of the conductivity.", "The grains' walls are taken to scatter every phonon. The conductivity in grains includes 0.12 W/(m K) of tunnelling, which was calculated again with the walls' scattering added to the modes' widths.", "Tunnelling isn't calculated again for the mean values without four-phonon scattering and with one isotope of each element, but is held at 0.12 W/(m K).", "By the fitted force constants, the lowest optical mode at Γ is 29 cm⁻¹, with 97% of its kinetic energy on Hg; and the lowest mode of the waves that double the cell, at N, is 13 cm⁻¹, moving the atoms mostly across the wavevector, with 83% of its kinetic energy on Hg. Under 40 cm⁻¹ the fit can be off by tens of cm⁻¹, and can hide a weak instability. A mode can be low because its atoms are heavy, so these shares needn't show which atom is held most loosely.", "At 300 K its phonons are strongly damped. Heat then also shifts their frequencies, which is left out, and can change the value by a third or more.", "A separate calculation of its harmonic spectrum, by frozen waves, found no imaginary mode at its own wavevectors.", "The remaining notes are on the crystal's structure and ground state.", "Only estimates put some other structures of this formula higher, so one may still be lower. They rest on stored DFT results in the DFT code's r²SCAN, shifted by a fit to the scale of the DFT code's r²SCAN+rVV10. Only the shift depends on structures that a learned potential relaxed."]}, "run_times": {"this_property": ["Drawing of randomly displaced supercells: 2 s on 4 vCPUs (AMD EPYC).", "r²SCAN+rVV10 single point, 78 runs: from 6 s (42 atoms, 4 k-points) to 28 s (70 atoms, 2×2×2 k-mesh) on 16 vCPUs (AMD EPYC), summing to 16 min.", "r²SCAN+rVV10 single point, 12 runs: from 16 s (56 atoms, 1 k-point) to 26 s (70 atoms, 1 k-point) on 4 vCPUs (AMD EPYC), summing to 4.1 min.", "r²SCAN DFPT permittivity and Born charges with their ground state (14 atoms, 4×4×4 k-mesh, further k-points of its own for the field's response): 19 s on 16 vCPUs (AMD EPYC).", "phono3py and FourPhonon, phonon Boltzmann transport with three-phonon scattering and randomly sampled four-phonon processes, after a fit of force constants to given forces (14 atoms, 729 three-phonon q-points): 2.9 min on 16 vCPUs (AMD EPYC).", "Together these used 5.3 vCPU-hours."]}}